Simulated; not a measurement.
{"material": "amorphous HfAl₂O₅", "defect": "Si in place of Al", "method": "These results are calculated by density functional theory, in the hybrid HSE06 unless a key names another functional. The film is modelled by 6 periodic cells, with no surface, which were chosen from 8 for a low energy and a wide gap. First the learned potential PET-MAD-S 1.6 quenched them from the melt at about 70 K/ps, with springs to keep hot anions from pairing. r²SCAN then aged each by keeping whichever of over 100 local disturbances lowered it, and r²SCAN+rVV10 relaxed it to zero stress. Plain r²SCAN then relaxed its atoms once more. Each site is a random Al atom of a cell. The film only relaxes about the defect, and isn't melted or annealed with it, so an impurity that was there during growth may be bonded otherwise. Our plane-wave PAW DFT code relaxed each charge at fixed volume and spin, first in r²SCAN (500 eV) from distorted starts and from the neighbouring charges' structures, and then in HSE06 (450 eV) from the best of those, at the k-point (¼, ¼, ¼), with Γ too for the band edges. Spin–orbit coupling and zero-point motion are left out. Charged cells have Kumagai and Oba's correction, and vertical levels that of Gake et al., both in our own code, with the film's dielectric constants from perturbation theory in r²SCAN, at Γ in one to three of its cells.", "known_error": "In our tests, mostly on vacancies, H and main-group guests in oxides and nitrides, a site's thermodynamic level in HSE06 moved by 0.05 eV in VASP at the same structures (root mean square), by 0.2 in a cell four times as large, and by 0.2 with 60% more starts, which moved a mean of six sites by 0.1. Most hardly moved, and a few by 1 eV or more. Those starts moved HSE06's vertical levels by 0.4 eV, and formation energies in both HSE06 and r²SCAN by 0.2, apart from two sites in Si₃N₄. Where we compared them, HSE06's gaps of such cells lay from about 1.5 eV under measured ones (SiO₂ and AlN) to about 1 over (Nb₂O₅), so whether a level near an edge is in a real film's gap isn't settled.", "check_against_measurements": "In HSE06, eleven vertical levels in amorphous oxides were 0.9 eV from measured absorption, photoemission and detrapping energies (root mean square), which misses our bar of 0.6, though an absorption also has the attraction that these leave out. The error in a change was 1.2 eV, against 2.1 for predicting none. HSE06's thermodynamic levels in two silicate glasses failed against redox potentials in melts: under 80% of pairs were in order, and changes were worse than predicting none. A melt compensates each charge and these cells don't, and the errors follow the defect's charge, by about 1 eV for each unit.", "definitions": "A level is the Fermi level at which two relaxed charges are equal in energy, whatever barrier lies between them. A vertical level keeps the atoms of its first charge, and has no attraction between electron and hole. Each method's edges are its own highest filled and lowest empty levels of the same cell with nothing added. They can be tail states, and they and the film's own traps can lie on the miscoordinated atoms that a fast quench leaves. U is the level at which a charge gains an electron less that at which it loses one. It is given only at sites where every carrier is on or beside the defect, and the spin on the Si changes in both steps with no bond between anions made or broken, so its mean needn't be the difference of the mean levels. A carrier counts as spread if under about half of it lies in a sphere of 15 atoms' volume. So small a cell can't hold a shallow, hydrogen-like state. A state with no unpaired electron is spin-restricted. Each method has its own state of each charge, which is the lowest that it found, except that one with a spread carrier has to be 0.7 eV lower to count, and one with a carrier trapped elsewhere 0.5 eV. Charges that weren't tried can be lower, as the film itself can trap further carriers. A bond is any contact within 0.45 Å of the covalent radii's sum that no third atom bridges at over 80°. Formation energies have the Fermi level at the method's own valence edge, and exchange atoms with Si and fcc Al. They leave out what the glass itself gained, where undoing the defect shows a gain. If the Si held all the change, its formal valence would be the charge plus 3. An atom's spin or share is that in its Voronoi cell.", "charges_tried": ["+1", "0", "−1"], "site": "5 of 6", "place_angstrom": [5.3, 5.09, 2.77], "bonds_of_the_Al_that_was_there_in_r2scan": "O at 1.75, O at 1.75, O at 1.75, O at 1.82 Å", "the_host_cells_atoms_by_number_of_bonds_in_r2scan": {"Al": {"4": 15, "5": 12, "6": 1}, "Hf": {"5": 1, "6": 10, "7": 3}, "O": {"2": 6, "3": 56, "4": 8}}, "structure_before_relaxing_made_from_the_r2scan_host": {"lattice_angstrom": [[10.618, 0.159, -0.004], [0.159, 11.308, 0.23], [-0.005, 0.229, 10.898]], "positions_angstrom": {"Al1": [0.99, 9.96, 5.15], "Al2": [2.52, 11.26, 3.13], "Al3": [4.6, 9.72, 4.42], "Al4": [9.24, 10.96, 9.61], "Al5": [4.25, 2.27, 3.97], "Al6": [3.45, 5.4, 7.94], "Al7": [0.37, 10.29, 1.71], "Al8": [7.95, 9.86, 1.03], "Al9": [1.33, 5.86, 6.26], "Al10": [2.02, 4.98, 10.68], "Al11": [8.77, 0.58, 6.3], "Al12": [4.76, 6.37, 10.6], "Al13": [8.96, 1.45, 0.62], "Al14": [1.32, 0.73, 10.4], "Al15": [6.18, 1.04, 2.01], "Al16": [0.28, 8.64, 10.12], "Al17": [4.34, 3.21, 1.13], "Al18": [1.11, 1.17, 5.49], "Al19": [1.08, 3.37, 8.15], "Al20": [9.32, 8.65, 3.55], "Al21": [3.36, 9.65, 9.55], "Al22": [10.14, 5.83, 8.77], "Al23": [3.46, 7.29, 4.1], "Al24": [6.49, 0.38, 4.96], "Al25": [2.28, 7.64, 0.85], "Al26": [2.99, 8.5, 6.92], "Al27": [2.62, 1.19, 8.22], "Hf28": [7.99, 7.47, 10.2], "Hf29": [9.93, 8.75, 7.07], "Hf30": [6.82, 5.94, 7.63], "Hf31": [9.13, 1.92, 3.62], "Hf32": [6.51, 9.34, 7.4], "Hf33": [1.32, 2.82, 2.35], "Hf34": [6.52, 7.05, 4.59], "Hf35": [5.72, 0.67, 9.84], "Hf36": [5.57, 2.73, 7.17], "Hf37": [8.48, 2.88, 8.6], "Hf38": [5.12, 9.12, 1.51], "Hf39": [1.18, 5.87, 3.1], "Hf40": [9.1, 4.32, 5.71], "Hf41": [8.8, 5.41, 2.33], "O42": [9.84, 7.03, 2.91], "O43": [-0.4, 8.75, 5.03], "O44": [10.76, 5.18, 5.09], "O45": [4.16, 9.29, 8.01], "O46": [4.97, 4.94, 0.99], "O47": [6.89, 5.74, 3.03], "O48": [3.45, 5.52, 9.72], "O49": [10.42, 11.64, 10.9], "O50": [6.49, 10.65, 1.79], "O51": [8.18, 5.79, 0.59], "O52": [8.33, 10.14, 6.82], "O53": [2.52, 7.51, 2.63], "O54": [5.89, 7.5, 6.52], "O55": [1.64, 2.17, 9.41], "O56": [6.76, 1.24, 6.45], "O57": [10.59, 6.75, 7.27], "O58": [5.05, 4.78, 7.62], "O59": [10.23, 1.65, 1.87], "O60": [4.64, 5.96, 4.13], "O61": [2.31, 4.28, 3.22], "O62": [3.49, 8.68, 5.24], "O63": [6.07, 6.77, 9.51], "O64": [2.81, 6.82, 7.22], "O65": [4.97, 3.37, 2.82], "O66": [10.62, 11.42, 5.97], "O67": [7.7, 8.43, 4.06], "O68": [5.77, 10.23, 5.6], "O69": [8.99, 0.97, 8.14], "O70": [7.84, 5.96, 5.76], "O71": [7.95, 7.96, 8.06], "O72": [8.13, 0.37, 4.42], "O73": [9.1, 2.97, 10.39], "O74": [4.14, 7.57, 0.55], "O75": [10.39, 9.83, 8.73], "O76": [0.83, 8.78, 0.91], "O77": [2.26, -0.05, 4.84], "O78": [2.14, 8.4, 9.92], "O79": [8.38, 5.52, 8.87], "O80": [8.55, 3.84, 3.77], "O81": [9.14, 2.3, 5.74], "O82": [1.06, 10.2, 3.36], "O83": [5.16, 8.28, 3.45], "O84": [6.88, 8.38, 0.8], "O85": [0.81, 4.68, 9.48], "O86": [9.29, 9.92, 2.24], "O87": [1.63, 1.9, 6.98], "O88": [1.64, 6.0, 0.91], "O89": [4.33, 1.43, 8.38], "O90": [7.76, 1.75, 1.97], "O91": [5.18, 1.71, 0.68], "O92": [10.57, 4.48, 2.12], "O93": [4.48, 10.43, 10.74], "O94": [1.75, 0.12, 1.15], "O95": [4.0, 10.35, 2.89], "O96": [7.82, 0.41, 10.65], "O97": [10.08, 7.26, 9.83], "O98": [0.55, 2.11, 4.11], "O99": [2.31, 11.07, 9.36], "O100": [10.04, 3.94, 7.63], "O101": [2.12, 4.47, 7.22], "O102": [8.93, 9.39, 10.57], "O103": [7.35, 3.9, 7.08], "O104": [2.63, 3.32, 0.68], "O105": [5.53, 1.03, 3.66], "O106": [4.38, 2.61, 5.63], "O107": [2.01, 6.57, 4.81], "O108": [2.95, 1.66, 2.95], "O109": [6.58, 10.49, 9.0], "O110": [6.56, 2.34, 9.05], "O111": [1.36, 9.09, 6.71], "Si112": [5.3, 5.09, 2.77]}}, "gap_in_hse06_ev": 5.74, "gap_in_r2scan_ev": 4.64, "levels": [{"charges": "+1/0", "above_valence_edge_in_hse06_ev": 5.11, "below_conduction_edge_in_hse06_ev": 0.63, "above_valence_edge_in_r2scan_ev": 4.19}, {"charges": "0/−1", "above_valence_edge_in_hse06_ev": 4.19, "below_conduction_edge_in_hse06_ev": 1.55, "above_valence_edge_in_r2scan_ev": 3.39}, {"charges": "+1/−1", "above_valence_edge_in_hse06_ev": 4.65, "below_conduction_edge_in_hse06_ev": 1.09, "above_valence_edge_in_r2scan_ev": 3.79}], "vertical_levels": [{"from_charge": "0", "to_charge": "+1", "above_valence_edge_in_hse06_ev": 2.51, "below_conduction_edge_in_hse06_ev": 3.23}, {"from_charge": "0", "to_charge": "−1", "above_valence_edge_in_hse06_ev": 6.12, "below_conduction_edge_in_hse06_ev": -0.38, "notes_on_hse06": ["Here it lies within the conduction band."]}, {"from_charge": "−1", "to_charge": "0", "above_valence_edge_in_hse06_ev": 1.81, "below_conduction_edge_in_hse06_ev": 3.93}], "u_by_charge_in_hse06_ev": {"0": -0.92}, "states_in_hse06": [{"charge": "+1", "unpaired_electrons": 0, "lowest_of_the_charges_tried_at_fermi_levels": "below 4.65 eV", "formation_energy_in_r2scan_ev": -1.16, "correction_included_in_hse06_ev": 0.14, "bonds_of_the_added_Si": "O at 1.59, O at 1.63, O at 1.63, O at 1.65 Å", "unpaired_electrons_tried_in_either_method": [0], "starts": {"HSE06": 1, "r²SCAN": 8}, "largest_force_ev_per_angstrom": 0.039, "relaxed_positions_of_atoms_that_moved_over_0.15_angstrom": {"Al17": [4.0, 2.67, 1.41], "O46": [4.93, 5.31, 1.16], "O47": [6.8, 5.53, 3.05], "O50": [6.56, 10.55, 1.96], "O60": [4.59, 5.88, 3.95], "O67": [7.73, 8.25, 3.94], "O74": [4.07, 7.74, 0.39], "O91": [5.17, 1.55, 0.75], "O108": [3.1, 1.74, 2.77]}}, {"charge": "0", "unpaired_electrons": 1, "carriers": "on or beside the defect", "formation_energy_in_r2scan_ev": 3.03, "bonds_of_the_added_Si": "O at 1.68, O at 1.69, O at 1.74, O at 1.91 Å", "atoms_with_most_spin": [{"atom": "Si112", "spin": 0.53}, {"atom": "O46", "spin": 0.13, "from_the_added_atom_angstrom": 1.9, "bonds": "Al at 1.77, Al at 1.79, Si at 1.91 Å"}, {"atom": "O60", "spin": 0.11, "from_the_added_atom_angstrom": 1.7, "bonds": "Si at 1.74, Al at 1.83, Hf at 2.18 Å"}], "unpaired_electrons_tried_in_either_method": [1], "starts": {"HSE06": 1, "r²SCAN": 16}, "largest_force_ev_per_angstrom": 0.03, "relaxed_positions_of_atoms_that_moved_over_0.15_angstrom": {"O46": [5.17, 4.82, 0.81], "O47": [6.75, 5.65, 2.96], "O65": [4.87, 3.6, 2.81], "O105": [5.55, 1.2, 3.64], "Si112": [5.14, 5.27, 2.67]}}, {"charge": "−1", "unpaired_electrons": 0, "carriers": "on or beside the defect", "lowest_of_the_charges_tried_at_fermi_levels": "above 4.65 eV", "formation_energy_in_r2scan_ev": 6.42, "correction_included_in_hse06_ev": 0.14, "bonds_of_the_added_Si": "O at 1.72, O at 1.72, O at 1.73 Å", "unpaired_electrons_tried_in_either_method": [0, 2], "starts": {"HSE06": 1, "r²SCAN": 28}, "largest_force_ev_per_angstrom": 0.029, "relaxed_positions_of_atoms_that_moved_over_0.15_angstrom": {"Al5": [4.27, 2.54, 3.83], "Al12": [4.88, 6.18, 10.72], "Al17": [4.47, 3.17, 0.83], "Al24": [6.41, 0.51, 4.93], "O46": [5.37, 4.27, -0.07], "O48": [3.35, 5.71, 9.75], "O50": [6.54, 10.56, 1.94], "O65": [4.91, 3.66, 2.57], "O74": [4.11, 7.65, 0.4], "O91": [5.17, 1.52, 0.67], "O105": [5.55, 1.26, 3.6], "O106": [4.48, 2.81, 5.51], "Si112": [5.19, 5.37, 2.52]}}]}